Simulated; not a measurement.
{"formula": "ZrFe4Si2", "space_group": "Pnnm", "property": "relaxed structure and formation energy", "method": {"name": "r²SCAN", "program": "dft", "known_error": "On magnetic metals in our tests, it missed measured formation enthalpies by 0.08 eV per atom and volumes by 2% on average. Its competing phases and elements may have used one too. Put on one zero, their energies agreed within 0.13 meV per atom in nine of ten, but about one magnetic run in fifty ended in another state."}, "notes": ["A learned potential took the relaxation's first steps, and DFT finished it. No distortion of lower symmetry was looked for, except any that an order of spins or orbitals brings, so the crystal may be unstable against one.", "The hull is built from a list of measured and predicted phases of these elements, in the same method. Most of those were relaxed by a learned potential and then loosely by DFT, which in a few left the potential's cell as it was.", "In our tests the cohesive energies of 22 transition metals missed by 0.4 eV per atom on average, and a compound carries its elements' errors in proportion.", "The states at the Fermi level are averaged over about 0.1 eV.", "A label such as Fe1 counts that element's sites, in the structure's order.", "The formation energy is relative to ω-Zr (lower in r²SCAN than its usual form), ferromagnetic bcc Fe and diamond Si.", "r²SCAN puts the magnetic metals Cr, Fe and Co too low in energy beside many of their compounds, so one that has been made can seem unstable, most of all where that element is among its competing phases. In our tests, the formation energies of CoSb, Co₂P, Zr₂Co, HfCo₂, FeGe, FeSi and Cr₃Si lay about 0.1 to 0.2 eV per atom above measured ones, but those of Pt's alloys with Cr or Fe (CrPt₃, FePt, FePt₃ and Fe₃Pt) lay about as far below.", "r²SCAN can give a metal moments that are too large, or that the real one lacks, and can choose the wrong order."], "structure": {"cell": {"a": 6.433, "b": 7.384, "c": 3.958}, "sites": [["Zr", "2a", 0, 0, 0], ["Fe", "4g", 0.1445, 0.3772, 0], ["Fe", "4g", 0.431, 0.1512, 0], ["Si", "4g", 0.2564, 0.6875, 0]], "relaxed_in": "r²SCAN", "before_relaxation": {"source": "a calculated one from the Materials Project", "space_group": "P4_2/mnm", "cell": {"a": 7.023, "c": 3.786}, "sites": [["Zr", "2a", 0, 0, 0], ["Fe", "8i", 0.1483, 0.5962, 0], ["Si", "4f", 0.2874, 0.2874, 0]]}}, "values": {"formation_energy_eV_per_atom": -0.408, "energy_above_hull_meV_per_atom": 19, "cohesive_energy_eV_per_atom": 5.22, "band_gap_eV": 0.0, "states_at_fermi_level_per_eV_per_atom": 0.53, "unenhanced_sommerfeld_coefficient_mJ_per_K2_per_mol_of_atoms": 1.26, "density_g_per_cm3": 6.55, "volume_Å3_per_atom": 13.43, "magnetic_order": "ferromagnetic", "kind_of_order_is_decided_in_this_method": true, "net_moment_μB_per_formula_unit": 9.28, "dimensions_of_bonding": 3, "is_polar": false, "nearest_neighbours_Å": {"Fe–Si": 2.33, "Zr–Si": 2.84}, "neighbours": {"Zr": "6 Si (2 at 2.84 and 4 at 2.88 Å) and 12 Fe at 2.94 to 3.28 Å", "Fe1": "4 Si (1 at 2.40, 2 at 2.51 and 1 at 2.62 Å), 6 Fe at 2.42 to 2.87 Å and 3 Zr (1 at 2.94 and 2 at 3.16 Å)", "Fe2": "3 Si (2 at 2.33 and 1 at 2.34 Å), 6 Fe (4 at 2.40 to 2.49 and 2 at 2.87 Å) and 3 Zr (1 at 2.99 and 2 at 3.28 Å)", "Si": "7 Fe at 2.33 to 2.62 Å and 3 Zr (1 at 2.84 and 2 at 2.88 Å)"}, "shortest_distances_of_other_pairs_Å": {"Si–Si": 3.89, "Zr–Zr": 3.96}, "lowest_mixture_of_other_formulas": [{"formula": "Fe3Si", "space_group": "Pm-3n", "share_of_atoms": 0.571, "formation_energy_eV_per_atom": -0.217, "structure_is_from": "our own calculations"}, {"formula": "ZrFeSi", "space_group": "Pnma", "share_of_atoms": 0.429, "formation_energy_eV_per_atom": -0.705, "structure_is_from": "the Materials Project"}], "energy_above_that_mixture_meV_per_atom": 19}, "measured": ["Measured on ZrFe4Si2 (P42/mnm): density 6.63 g/cm³."], "notes_on_the_results": {"notes": ["The crystal's relaxation began in space group P4_2/mnm with 14 atoms in the primitive cell, and didn't keep that symmetry.", "The Fe₃Si in the mixture lies 15 meV per atom below a measured form, which is in space group Fm-3m (COD 9015475).", "No other structure of this formula was found to lie lower."]}, "run_times": {"relaxation_and_ground_state": ["r²SCAN single point, 5 runs (14 atoms): from 9 s (48 k-points, spin-polarised) to 20 s (256 k-points, spin-polarised, light settings) on 4 vCPUs (AMD EPYC), summing to 72 s.", "r²SCAN single point, 26 runs (spin-polarised): from 6 s (14 atoms, 224 k-points, light settings) to 38 s (14 atoms, 450 k-points) on 16 vCPUs, summing to 7.2 min.", "r²SCAN relaxation, 8 runs (spin-polarised): from 14 s (14 atoms, 216 k-points, 6 steps) to 38 s (28 atoms, 108 k-points, 7 steps) on 16 vCPUs (AMD EPYC), summing to 3.4 min.", "r²SCAN single point with band energies (14 atoms, 500 k-points, bands at 226 k-points, spin-polarised): 36 s on 16 vCPUs (AMD EPYC).", "Together these used 3.1 vCPU-hours."]}}